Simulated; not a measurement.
{"series": "Binding of C₂H₃N, to give M(III) with 1 × acetonitrile, at a net charge of +3", "what_changes": "the element M", "about": "These values are gathered from the members' own records, and the series may have further members that aren't given here. A pair of members is compared in the methods that have both. The methods disagree on it if two put it in opposite orders, each by more than any stated margin, and it's otherwise too close to tell if one is within that margin. Signs are counted likewise. A percentage is null where the mean size is within the margin. Agreement between methods doesn't show that they're right.", "quantities": [{"quantity": "log₁₀ K of binding, with 12 outer waters", "methods_and_checks": ["Single points in def2-TZVPD and SMD water, with any CCSD(T) in a local approximation (DLPNO) and near its basis limit, on B3LYP-D4's structures and vibrations of the lowest forms that a learned potential proposed, at 25 °C. Any CCSD(T) has ωB97M-V's outer waters. All methods share their arrangements, which scatter by about 6 kJ/mol a solute, so small differences between members may be chance. Against 553 binding constants that were measured, or follow from measured constants, ωB97M-V's values with 12 outer waters were 2.5 powers of ten off on average (50% of their mean size), with a mean error of +1.8. The other methods' average misses were: PBE0-D3(BJ) 3.3, r²SCAN-D4 2.9, CCSD(T) 2.5 (on 131). Between like-charged cases that differ only in the ion or the ligand, the 2741 changes were off by 67% of their measured mean size, and 92% of the 1754 of a power of ten or more had the right sign. Within one oxidation state, the 2708 changes were off by 67% of their measured mean size, and 92% of the 1736 of a power of ten or more had the right sign. The check of ωB97M-V, whose marks were 2 powers of ten, 50% and 85%, was missed."], "members": [{"member": "Fe", "note": "[Fe(H₂O)₆]³⁺ + C₂H₃N ⇌ [Fe(C₂H₃N)(H₂O)₅]³⁺ + H₂O. Its record lists a doubt.", "ωB97M-V": -2.5, "PBE0-D3(BJ)": -1.8, "r²SCAN-D4": -2.1}, {"member": "Ga", "note": "[Ga(H₂O)₆]³⁺ + C₂H₃N ⇌ [Ga(C₂H₃N)(H₂O)₅]³⁺ + H₂O. Its record lists a doubt.", "ωB97M-V": -2.4, "PBE0-D3(BJ)": -0.7, "r²SCAN-D4": -1.5, "CCSD(T)": -3.5}, {"member": "Ru", "note": "[Ru(H₂O)₆]³⁺ + C₂H₃N ⇌ [Ru(C₂H₃N)(H₂O)₅]³⁺ + H₂O.", "ωB97M-V": 5.4, "PBE0-D3(BJ)": 8.0, "r²SCAN-D4": 9.2}, {"member": "In", "note": "[In(H₂O)₆]³⁺ + C₂H₃N ⇌ [In(C₂H₃N)(H₂O)₅]³⁺ + H₂O.", "ωB97M-V": -0.8, "PBE0-D3(BJ)": 0.0, "r²SCAN-D4": -0.5, "CCSD(T)": -1.7}], "agreement": {"margin": 0.5, "all methods": {"on_each_member's_sign": {"agree": 3, "disagree": 0, "too_close_to_tell": 1}, "on_each_pair's_order": {"agree": 5, "disagree": 0, "too_close_to_tell": 1}}, "PBE0-D3(BJ) against ωB97M-V": {"on_each_member's_sign": {"agree": 3, "disagree": 0, "too_close_to_tell": 1}, "on_each_pair's_order": {"agree": 5, "disagree": 0, "too_close_to_tell": 1}, "mean_difference": 1.45, "mean_absolute_difference_as_percent_of_the_mean_size": 52.3, "mean_absolute_difference_in_changes_between_members_as_percent_of_their_mean_size": 26.1}, "r²SCAN-D4 against ωB97M-V": {"on_each_member's_sign": {"agree": 3, "disagree": 0, "too_close_to_tell": 1}, "on_each_pair's_order": {"agree": 5, "disagree": 0, "too_close_to_tell": 1}, "mean_difference": 1.35, "mean_absolute_difference_as_percent_of_the_mean_size": 48.6, "mean_absolute_difference_in_changes_between_members_as_percent_of_their_mean_size": 43.5}, "CCSD(T) against ωB97M-V": {"on_each_member's_sign": {"agree": 2, "disagree": 0}, "on_each_pair's_order": {"agree": 1, "disagree": 0}, "mean_difference": -1.0, "mean_absolute_difference_as_percent_of_the_mean_size": 62.5, "mean_absolute_difference_in_changes_between_members_as_percent_of_their_mean_size": 12.5}}}, {"quantity": "log₁₀ K of binding, with no outer waters", "methods_and_checks": ["Single points in def2-TZVPD and SMD water, with any CCSD(T) in a local approximation (DLPNO) and near its basis limit, on B3LYP-D4's structures and vibrations of the lowest forms that a learned potential proposed, at 25 °C. Each species' form was chosen by ωB97M-V, allowing for outer waters, and so needn't be its lowest without them, or in another method. Against 553 binding constants that were measured, or follow from measured constants, ωB97M-V's values with no outer waters were 9.3 powers of ten off on average (185% of their mean size), with a mean error of +9.3. The other methods' average misses were: PBE0-D3(BJ) 10.0, r²SCAN-D4 10.1, LC-ωPBE-D3(BJ) 10.4, CCSD(T) 9.1 (on 188). Between like-charged cases that differ only in the ion or the ligand, the 2741 changes were off by 121% of their measured mean size, and 93% of the 1754 of a power of ten or more had the right sign. Within one oxidation state, the 2708 changes were off by 120% of their measured mean size, and 93% of the 1736 of a power of ten or more had the right sign. The check of ωB97M-V, whose marks were 2 powers of ten, 50% and 85%, was missed."], "members": [{"member": "Fe", "note": "[Fe(H₂O)₆]³⁺ + C₂H₃N ⇌ [Fe(C₂H₃N)(H₂O)₅]³⁺ + H₂O. Its record lists a doubt.", "ωB97M-V": -1.7, "PBE0-D3(BJ)": -0.8, "r²SCAN-D4": -1.1, "LC-ωPBE-D3(BJ)": -0.8}, {"member": "Ga", "note": "[Ga(H₂O)₆]³⁺ + C₂H₃N ⇌ [Ga(C₂H₃N)(H₂O)₅]³⁺ + H₂O. Its record lists a doubt.", "ωB97M-V": -2.6, "PBE0-D3(BJ)": -1.8, "r²SCAN-D4": -2.3, "LC-ωPBE-D3(BJ)": -1.6, "CCSD(T)": -3.6}, {"member": "Ru", "note": "[Ru(H₂O)₆]³⁺ + C₂H₃N ⇌ [Ru(C₂H₃N)(H₂O)₅]³⁺ + H₂O.", "ωB97M-V": 4.0, "PBE0-D3(BJ)": 6.4, "r²SCAN-D4": 6.9, "LC-ωPBE-D3(BJ)": 5.8}, {"member": "In", "note": "[In(H₂O)₆]³⁺ + C₂H₃N ⇌ [In(C₂H₃N)(H₂O)₅]³⁺ + H₂O.", "ωB97M-V": -1.4, "PBE0-D3(BJ)": -0.8, "r²SCAN-D4": -1.3, "LC-ωPBE-D3(BJ)": -0.6, "CCSD(T)": -2.3}], "agreement": {"margin": 0.5, "all methods": {"on_each_member's_sign": {"agree": 4, "disagree": 0}, "on_each_pair's_order": {"agree": 5, "disagree": 0, "too_close_to_tell": 1}}, "PBE0-D3(BJ) against ωB97M-V": {"on_each_member's_sign": {"agree": 4, "disagree": 0}, "on_each_pair's_order": {"agree": 5, "disagree": 0, "too_close_to_tell": 1}, "mean_difference": 1.18, "mean_absolute_difference_as_percent_of_the_mean_size": 48.5, "mean_absolute_difference_in_changes_between_members_as_percent_of_their_mean_size": 27.4}, "r²SCAN-D4 against ωB97M-V": {"on_each_member's_sign": {"agree": 4, "disagree": 0}, "on_each_pair's_order": {"agree": 5, "disagree": 0, "too_close_to_tell": 1}, "mean_difference": 0.975, "mean_absolute_difference_as_percent_of_the_mean_size": 40.2, "mean_absolute_difference_in_changes_between_members_as_percent_of_their_mean_size": 43.3}, "LC-ωPBE-D3(BJ) against ωB97M-V": {"on_each_member's_sign": {"agree": 4, "disagree": 0}, "on_each_pair's_order": {"agree": 5, "disagree": 0, "too_close_to_tell": 1}, "mean_difference": 1.12, "mean_absolute_difference_as_percent_of_the_mean_size": 46.4, "mean_absolute_difference_in_changes_between_members_as_percent_of_their_mean_size": 15.4}, "CCSD(T) against ωB97M-V": {"on_each_member's_sign": {"agree": 2, "disagree": 0}, "on_each_pair's_order": {"agree": 1, "disagree": 0}, "mean_difference": -0.95, "mean_absolute_difference_as_percent_of_the_mean_size": 47.5, "mean_absolute_difference_in_changes_between_members_as_percent_of_their_mean_size": 8.3}}}, {"quantity": "the product's shortest bond from the centre to that ligand, in Å", "methods_and_checks": ["B3LYP-D4 in C-PCM water, with no outer waters. Each species' form was chosen by ωB97M-V, allowing for outer waters, and so needn't be its lowest without them, or in another method."], "members": [{"member": "Fe", "note": "In [Fe(C₂H₃N)(H₂O)₅]³⁺.", "B3LYP-D4": 2.053}, {"member": "Ga", "note": "In [Ga(C₂H₃N)(H₂O)₅]³⁺.", "B3LYP-D4": 1.999}, {"member": "Ru", "note": "In [Ru(C₂H₃N)(H₂O)₅]³⁺.", "B3LYP-D4": 1.992}, {"member": "In", "note": "In [In(C₂H₃N)(H₂O)₅]³⁺.", "B3LYP-D4": 2.186}]}]}